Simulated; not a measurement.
{"film": "amorphous In–Ga–Zn oxide (In:Ga:Zn = 2:1:1)", "defect": "a doubly ionised oxygen vacancy", "series": "Oxygen vacancies in whole cells of amorphous In–Ga–Zn oxides, from film to film", "method": "Plane-wave PAW DFT in our DFT code, at the one k-point (¼, ¼, ¼) and at the film's own fixed lattice. r²SCAN found the structures, with the middle of a smooth cutoff at 330 eV in the searches and then at 540 eV. HSE06, DD-PBE0 and HISS are single points at those structures, at 510 eV. DD-PBE0 has 1/ε∞ = 0.267 of exact exchange, by the film's calculated ε∞, and HISS is a double range-separated hybrid. An even number of electrons was relaxed without spin, and then tested for a lower magnetic state in r²SCAN, but not in the hybrids. \"HSE06, relaxed\" has each structure converged again in HSE06. The search alone was at the k-point (½, ½, ½). A site is named by the metals about its O in the perfect film. A vacancy's site is the O's place that is left over when all O are matched to those by the least movement. The vacancy was relaxed at every O, and again with each near O halfway into it. Further starts came from a learned potential, which relaxed nine hard shakes at every O, and annealed the 16 lowest sites for 16 ps at up to 900 K. The neutral vacancy was relaxed at every O and about the lowest ionised forms, with metals drawn together, but had no anneal of its own, which may raise the level. A neutral form counts only if it keeps its electrons, though one that gives them to the conduction band may lie lower. A minimum or a hop wasn't kept if its atoms that move over 0.5 Å (16 or more, for a neutral form) form a chain across the cell, and so join their own images. A glass can relax for good when it's disturbed. So at low or limiting minima the defect was undone and the film relaxed, and any gain of over 0.05 eV was added back there, and at each minimum that is nearer to that film than to the first. That test can miss a gain, so a low site may still owe some of its depth to one. It can also find a gain that a form hadn't taken, which puts that form too high. A vacancy's O was put back in its own place and in other holes, 24 of them for the lowest sites. Hops between those minima were then tried in rounds, the likeliest to carry the flow first, by nudged elastic bands, and each saddle was converged and relaxed down both sides. It gets the lesser of their gains, and lies no lower than either. A converged elastic band also joins its own ends, at its top, and a low one that failed to was run longer, with twice the images. A band can step over a narrow saddle or a gain, or pass through a minimum or a hop that spans the cell, and so may join its ends too low. A minimum's chain across the cell was counted from the first film. But once the search had ended, up to two refused minima of charge +2 were tested further, if they lay over 0.05 eV under the lowest and had no chain as counted from a film that had relaxed for good. Each was kept if it stayed that low after more tests for a gain, and also after allowing for its change against plain vacancies in a cell four times as large. A gain that those tests found was also added back at any kept minimum that is nearer to its film than to every earlier one. The long-range barrier is the top of the lowest way that was found from a site to its own periodic image, over the cell's lowest site, without the zero-point energy. The diffusivity D is that of one defect in equilibrium on the whole periodic network, as the mean of three axes. The search aims at the lowest way in any direction, so D is often that of one channel, which repeats from cell to cell. Rates are from harmonic transition-state theory with quantum modes and no thermal expansion, times Skodje and Truhlar's tunnelling factor for a parabolic barrier. A prefactor is one saddle's rate divided by exp(−barrier/kT), so it includes the zero-point energy, which the barrier leaves out. Every method's rate has r²SCAN's prefactor, in which any other mode within 15 cm⁻¹ of zero counts as 15. The modes are the whole cell's, at the search's settings. A site's share of the time includes its vibrations' free energy, and a rate from the lowest site counts only for that site's share. Only the sites and saddles that matter most were converged at 540 eV, and have their own hybrids and modes. The rest keep the search's energies, moved as those moved on average, though a hybrid can reorder them by a few tenths of an eV. A linear fit of ours, of the hybrids' energies to interatomic distances, then picked any further minima of charge +2 that a hybrid might put under the lowest, and up to three of those were converged too. One was passed over if it lay in another relaxed film, or if its own or a neighbour's undoing showed a gain in r²SCAN, or by that fit one of over half its depth in a hybrid. No value is the fit's. It also picked saddles to converge, where their assumed heights made a hybrid's way across seem too low or too high. A step's free energy is never taken as lower than that of either end. Where unconverged minima more than halved D in that way, the weightiest were converged too. A missed hop would make D too low, and a missed deeper site too high. A real film also has rarer and deeper sites than one cell, and other defects that trap, so fewer defects should move more slowly there. A formation energy has the Fermi level at the same method's conduction edge, with the atoms at rest, counts O from ½O₂ and H from ½H₂, and has Kumagai and Oba's correction for a charge's images, as the mean over the cell's converged structures at that charge. The level is the Fermi level at which the lowest forms that were found at the two charges tie, wherever they lie in the cell. It's counted from that edge, so one in the gap is negative. D is the vacancy's, as the net flow of O that it carries, and not a tracer's. D at the edge is for the Fermi level at the conduction edge, if the ionised vacancy freely becomes the cell's lowest neutral one, which is assumed not to move. That one's hops would raise it, and a lower neutral form would lower it. It leaves out the charge +1, and the change in vibrations between those two. In, Ga and Zn count as bonded to O within 2.65, 2.35 and 2.5 Å, and to H within 2.45, 2.2 and 2.25. A bond to O is broken or made if it passes that by 0.15 Å on both sides. Each quantity is over those cells that have it. Without the gains that were added back, r²SCAN's mean barrier in the search would be 1.57 eV and not 1.32.", "film's_making": "The film is modelled by 8 cubic, periodic and stoichiometric cells of 171 atoms, with no surface and no hydrogen of their own. A learned potential cooled each from a melt, at 10 K/ps from 1,900 to 700 K, at no pressure. r²SCAN relaxed the cells to zero pressure, though a cube keeps a shear stress of about 1 GPa, and aged them: it put a vacancy (neutral, and +2) or a proton at each O, or a hydride beside each metal atom, relaxed, undid that and relaxed again, and kept any form that was over 0.04 eV lower with no O–O or metal–metal bond. A wider search can still find lower ones. A sputtered or ALD film isn't made so, and its structure may differ.", "known_errors": {"sites": "In six cells of different compositions, r²SCAN's search for the ionised vacancy went on with more starts at every O, about 65% more hops and a longer anneal at 1,000 K, which lowered the lowest site in two, by 0.05 and 0.15 eV (2 and 10% of the long-range barrier). None of those cells was of lowered density. A minimum that is nearer to several relaxed films than to the first takes the greatest of their gains, which may be too much. At the search's own sites every method takes r²SCAN's gain, which the lowest has in about a third of the cells. Some of a site's depth in a hybrid may be a gain of the film's that r²SCAN lacks. The remaining tests were of defects at single sites in such films. Forms in five compositions were relaxed again in cells eight times as large, in r²SCAN at the lower cutoff and with no new search. Some bare vacancies then gave their electrons to the band, and fell by 0.4 to 1.5 eV (30% of r²SCAN's gap or more), so the small cell can hold forms that a film wouldn't. They were all three neutral ones whose filled level lay within 0.3 eV of the conduction edge, three of 13 from there to 0.7, and seven of nine at +1 within 0.6, but none of 13 deeper forms. With electrons kept at the defect, 39 levels moved by 0.05 eV (root mean square; 4% of that gap), and 81 formation energies by 0.06, but 20 others, in which more than five atoms move over 0.5 Å, by 0.18 (15%). At the same structures, 16 r²SCAN levels differed in VASP by 0.04 eV, and 40 formation energies by 0.07 (root mean squares; 3 and 5% of the gap). From each method's conduction edge, 29 levels lay on average 0.57 eV higher in r²SCAN than in the RPA with G₀W₀'s edge, and 0.40 higher in HSE06 (19 and 14% of G₀W₀'s gap). DD-PBE0's and HISS's differed from the RPA's by 2 and 5% of it (root mean squares), though their gaps are 17% wider.", "diffusion": "An ionised vacancy's change fills much of so small a cell, so one cell's figures are rough. In six cells of different compositions, r²SCAN's search went on with more starts at every O, about 65% more hops and a longer anneal at 1,000 K. That found a lower way across in three, by 0.10 to 0.32 eV, and moved the barrier by 0.13 eV (root mean square; 9%) and D at 300 °C by 0.9 of a decade. In 12 cells the lowest site and the two weightiest saddles were converged again in a cell eight times as large, in r²SCAN at the lower cutoff and with no new search. The heights of 19 saddles moved by 0.27 eV (root mean square; 19% of the mean barrier), and by up to 0.8, while 5 didn't converge. None of those cells was of lowered density. A minimum that is nearer to several relaxed films than to the first takes the greatest of their gains, which may be too much. At the search's own sites every method takes r²SCAN's gain, which the lowest has in about a third of the cells. Some of a site's depth in a hybrid may be a gain of the film's that r²SCAN lacks. The remaining tests were of single hops in such films. At the full cutoff and with opposite finite differences, 12 hops' r²SCAN prefactors moved by 0.08 of a decade (root mean square; 20%), but the harmonic approximation itself wasn't tested. At the same structures, 31 r²SCAN barriers differed in VASP by 0.05 eV (root mean square; 6%). Against the RPA at the same structures, 36 barriers of defects with H were on average 12% lower in r²SCAN, and 7 to 8% in HSE06 and DD-PBE0, while HISS's scattered by 12%. For 24 of bare vacancies, the root mean square difference was 5% in HSE06 and DD-PBE0, 10% in r²SCAN and 14% in HISS."}, "lab_check": {"sites": "We found no measured thermodynamic level or formation energy of this defect in an amorphous film, so those and their trends with composition are unchecked. In crystalline ZnO, each method makes the vacancy deep, with no stable +1 charge, as is observed. Its filled level's depth there was 32% (1.0 eV) less than its absorption peak's energy in HSE06, which misses our bar of 0.8 eV, and 9 to 11% less in DD-PBE0 and HISS. With no bar set, 53 neutral vacancies' filled levels in amorphous InGaZnO₄ were compared with the mean optical depths of states in two sorts of transistor, which were put down to vacancies only by comparison with DFT. On average HSE06's were 17 and 31% too shallow, DD-PBE0's 36 and 13% too deep, and HISS's within 15%. HSE06's gap of amorphous InGaZnO₄ is 21% under measured ones, and DD-PBE0's and HISS's are 8 to 9% over.", "diffusion": "We found no measured barrier or rate that is known to be this defect's, so these values are unchecked. Models of films' anneals and transistors' drift that were built on like calculations have missed their tests against measurements."}, "density_g/cm³": 6.1, "cells": 8, "the level (+2/0) between a cell's lowest forms, from the conduction edge, in eV": {"cells": 8, "mean": {"HSE06": 0.28, "DD-PBE0": -0.08, "HISS": 0.02, "HSE06, relaxed": 0.24}, "standard_deviation": {"HISS": 0.15, "HSE06, relaxed": 0.15}, "least": {"r²SCAN": 0.1, "HSE06": -0.06, "HISS": -0.31, "HSE06, relaxed": -0.08}}, "a cell's lowest formation energy at charge +2, with the Fermi level at the conduction edge, in eV": {"cells": 8, "mean": {"HSE06": 1.77, "DD-PBE0": 2.52, "HISS": 2.66, "HSE06, relaxed": 1.86}, "standard_deviation": {"r²SCAN": 0.09, "HSE06": 0.14, "DD-PBE0": 0.14, "HISS": 0.13, "HSE06, relaxed": 0.14}, "least": {"HISS": 2.46}, "most": {"r²SCAN": 1.75, "HSE06": 2.04, "DD-PBE0": 2.78, "HISS": 2.89, "HSE06, relaxed": 2.12}}, "a cell's lowest formation energy at charge 0, with the Fermi level at the conduction edge, in eV": {"cells": 8, "mean": {"r²SCAN": 2.57, "HSE06": 2.34, "HISS": 2.7, "HSE06, relaxed": 2.34}, "standard_deviation": {"r²SCAN": 0.28, "HSE06": 0.26, "DD-PBE0": 0.26, "HISS": 0.26, "HSE06, relaxed": 0.26}, "least": {"r²SCAN": 1.95, "HSE06": 1.78, "DD-PBE0": 1.81, "HISS": 2.11, "HSE06, relaxed": 1.78}, "most": {"r²SCAN": 2.83, "HSE06": 2.58, "DD-PBE0": 2.61, "HISS": 2.95, "HSE06, relaxed": 2.59}}, "the long-range barrier at charge +2, in eV": {"cells": 8, "mean": {"r²SCAN": 1.32, "HSE06": 1.34, "DD-PBE0": 1.35, "HISS": 1.51, "HSE06, relaxed": 1.33}, "standard_deviation": {"r²SCAN": 0.18, "HSE06": 0.18, "DD-PBE0": 0.18, "HISS": 0.2, "HSE06, relaxed": 0.18}, "least": {"r²SCAN": 1.08, "HSE06": 1.1, "DD-PBE0": 1.11}, "most": {"r²SCAN": 1.61, "HSE06": 1.61, "DD-PBE0": 1.61, "HISS": 1.75, "HSE06, relaxed": 1.61}}, "D's activation energy from 100 to 400 °C, in eV": {"cells": 8, "mean": {"r²SCAN": 1.31, "HSE06": 1.3, "DD-PBE0": 1.32, "HISS": 1.46, "HSE06, relaxed": 1.29}, "standard_deviation": {"r²SCAN": 0.19, "HSE06": 0.18, "DD-PBE0": 0.19, "HISS": 0.2, "HSE06, relaxed": 0.17}, "least": {"r²SCAN": 1.06, "HSE06": 1.06, "DD-PBE0": 1.05}, "most": {"r²SCAN": 1.59, "HSE06": 1.58, "DD-PBE0": 1.57, "HISS": 1.68, "HSE06, relaxed": 1.58}}, "the formation energy at charge +2 at the top of the lowest way of hops across a cell, with the Fermi level at the conduction edge, in eV": {"cells": 8, "mean": {"r²SCAN": 2.94, "HSE06": 3.11, "DD-PBE0": 3.87, "HISS": 4.17, "HSE06, relaxed": 3.19}, "standard_deviation": {"r²SCAN": 0.21, "HSE06": 0.25, "DD-PBE0": 0.26, "HISS": 0.26, "HSE06, relaxed": 0.24}, "least": {"r²SCAN": 2.69, "HSE06": 2.88, "DD-PBE0": 3.64, "HISS": 3.84, "HSE06, relaxed": 2.93}, "most": {"r²SCAN": 3.23, "HSE06": 3.55, "DD-PBE0": 4.34, "HISS": 4.63, "HSE06, relaxed": 3.61}}, "log10 of D, in cm²/s, at 100 °C": {"cells": 8, "mean": {"r²SCAN": -19.3, "HSE06": -19.0, "DD-PBE0": -19.2, "HISS": -20.7, "HSE06, relaxed": -18.9}, "standard_deviation": {"r²SCAN": 2.4, "HSE06": 2.5, "DD-PBE0": 2.4, "HISS": 2.6, "HSE06, relaxed": 2.4}}, "log10 of D, in cm²/s, at 200 °C": {"cells": 8, "mean": {"r²SCAN": -15.6, "HSE06": -15.3, "DD-PBE0": -15.4, "HISS": -16.5, "HSE06, relaxed": -15.2}, "standard_deviation": {"r²SCAN": 1.9, "HSE06": 2.0, "DD-PBE0": 2.0, "HISS": 2.1, "HSE06, relaxed": 1.9}}, "log10 of D, in cm²/s, at 300 °C": {"cells": 8, "mean": {"r²SCAN": -13.1}, "standard_deviation": {"r²SCAN": 1.6, "HSE06": 1.7, "DD-PBE0": 1.7, "HISS": 1.8, "HSE06, relaxed": 1.7}}, "log10 of D, in cm²/s, at 400 °C": {"cells": 8, "mean": {"r²SCAN": -11.4, "HSE06": -11.2, "DD-PBE0": -11.3, "HISS": -11.9, "HSE06, relaxed": -11.1}, "standard_deviation": {"r²SCAN": 1.4, "HSE06": 1.5, "DD-PBE0": 1.4, "HISS": 1.6, "HSE06, relaxed": 1.4}}, "log10 of D at the edge, in cm²/s, at 100 °C": {"cells": 8, "mean": {"r²SCAN": -19.3, "HSE06": -19.2, "DD-PBE0": -21.4, "HISS": -21.9, "HSE06, relaxed": -19.2}, "standard_deviation": {"r²SCAN": 2.4, "HSE06": 2.7, "DD-PBE0": 5.4, "HISS": 4.9, "HSE06, relaxed": 2.8}}, "log10 of D at the edge, in cm²/s, at 200 °C": {"cells": 8, "mean": {"r²SCAN": -15.6, "HSE06": -15.4, "DD-PBE0": -17.0, "HISS": -17.5, "HSE06, relaxed": -15.4}, "standard_deviation": {"r²SCAN": 1.9, "HSE06": 2.2, "DD-PBE0": 4.3, "HISS": 3.9, "HSE06, relaxed": 2.2}}, "log10 of D at the edge, in cm²/s, at 300 °C": {"cells": 8, "mean": {"r²SCAN": -13.1}, "standard_deviation": {"r²SCAN": 1.6, "HSE06": 1.8, "DD-PBE0": 3.5, "HISS": 3.2, "HSE06, relaxed": 1.9}}, "log10 of D at the edge, in cm²/s, at 400 °C": {"cells": 8, "mean": {"r²SCAN": -11.4, "HSE06": -11.3, "DD-PBE0": -12.3, "HISS": -12.6, "HSE06, relaxed": -11.2}, "standard_deviation": {"r²SCAN": 1.4, "HSE06": 1.5, "DD-PBE0": 2.9, "HISS": 2.7, "HSE06, relaxed": 1.6}}, "r²SCAN's_energy_at_charge_+2_after_a_plain_relaxation,_over_its_cell's_mean,_by_the_metals_about_the_O_eV": {"In3": "-0.14, with a standard deviation of 0.53 over 53 sites", "In3Zn": "-0.11, with a standard deviation of 0.68 over 72 sites", "InGaZn2": "-0.11, with a standard deviation of 0.72 over 36 sites", "In2Zn": "-0.10, with a standard deviation of 0.57 over 40 sites", "In3Ga": "-0.08, with a standard deviation of 0.66 over 66 sites", "InGa2Zn": "-0.06, with a standard deviation of 0.74 over 21 sites", "In4": "-0.02, with a standard deviation of 0.55 over 46 sites", "In2Zn2": "0.03, with a standard deviation of 0.66 over 51 sites", "In2Ga2": "0.04, with a standard deviation of 0.72 over 13 sites", "Ga2Zn": "0.05, with a standard deviation of 0.91 over 11 sites", "In2GaZn": "0.05, with a standard deviation of 0.59 over 92 sites", "InGaZn": "0.05, with a standard deviation of 0.66 over 84 sites", "In2Ga": "0.06, with a standard deviation of 0.70 over 102 sites", "InZn3": "0.06, with a standard deviation of 0.47 over 12 sites", "GaZn2": "0.13, with a standard deviation of 0.82 over 11 sites", "InGa2": "0.18, with a standard deviation of 0.74 over 50 sites"}}